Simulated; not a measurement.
{"formula": "CaAg4Al8Si", "space_group": "P4mm", "property": "relaxed structure and formation energy", "method": {"name": "r²SCAN", "program": "dft", "known_error": "On alloys and other crystals with few anions or none in our tests, it missed measured formation enthalpies by 0.05 eV per atom and volumes by 1.5% on average. Its competing phases and elements may have used any of our builds. Put on one zero, their energies agreed within 0.13 meV per atom in nine of ten, but about one magnetic run in fifty ended in another state."}, "notes": ["A learned potential took the relaxation's first steps, and DFT finished it. No distortion of lower symmetry was looked for, except any that an order of spins or orbitals brings, so the crystal may be unstable against one.", "The hull is built from a list of measured and predicted phases of these elements, in the same method. Most of those were relaxed by a learned potential and then loosely by DFT, which in a few left the potential's cell as it was.", "In our tests the cohesive energies of 22 transition metals missed by 0.4 eV per atom on average, and a compound carries its elements' errors in proportion.", "The states at the Fermi level are averaged over about 0.1 eV.", "A label such as Ag1 counts that element's sites, in the structure's order.", "The formation energy is relative to fcc Ca, fcc Ag, fcc Al and diamond Si.", "Our list of phases has no other structure of this formula, so none was compared."], "values": {"formation_energy_eV_per_atom": -0.127, "energy_above_hull_meV_per_atom": 21, "cohesive_energy_eV_per_atom": 3.48, "band_gap_eV": 0.0, "states_at_fermi_level_per_eV_per_atom": 0.27, "unenhanced_sommerfeld_coefficient_mJ_per_K2_per_mol_of_atoms": 0.63, "density_g_per_cm3": 4.5, "volume_Å3_per_atom": 18.84, "magnetic_order": "none", "dimensions_of_bonding": 3, "is_polar": true, "nearest_neighbours_Å": {"Ag–Si": 2.48, "Ag–Al": 2.58, "Ca–Si": 3.24}, "neighbours": {"Ca": "4 Si at 3.24 Å, 4 Ag at 3.26 Å and 8 Al (4 at 3.44 and 4 at 3.53 Å)", "Ag1 and Ag2": "8 Al at 2.58 to 2.62 Å [cube]", "Ag3": "8 Al at 2.62 Å [cube]", "Ag4": "1 Si at 2.48 Å, 4 Al at 2.63 Å and 4 Ca at 3.26 Å", "Al1": "2 Ag at 2.58 Å, 2 Si at 2.60 Å, 5 Al (1 at 2.98 and 4 at 3.01 Å) and 2 Ca at 3.44 Å", "Al2 and Al3": "4 Ag at 2.60 to 2.62 Å and 6 Al at 2.98 to 3.07 Å", "Al4": "4 Ag (2 at 2.62 and 2 at 2.63 Å), 5 Al (4 at 3.01 and 1 at 3.03 Å) and 2 Ca at 3.53 Å", "Si": "1 Ag at 2.48 Å, 4 Al at 2.60 Å and 4 Ca at 3.24 Å"}, "lowest_mixture_of_other_formulas": [{"formula": "CaAg8Al4", "space_group": "I4/mmm", "share_of_atoms": 0.464, "formation_energy_eV_per_atom": -0.183, "structure_is_from": "OQMD"}, {"formula": "Al", "share_of_atoms": 0.357}, {"formula": "CaAl2Si2", "space_group": "P-3m1", "share_of_atoms": 0.179, "formation_energy_eV_per_atom": -0.356, "structure_is_from": "the Materials Project"}], "energy_above_that_mixture_meV_per_atom": 21}, "structure": {"cell": {"a": 4.251, "c": 14.594}, "sites": [["Ca", "1a", 0, 0, 0], ["Ag", "1a", 0, 0, 0.2857], ["Ag", "1a", 0, 0, 0.7015], ["Ag", "1b", 0.5, 0.5, 0.4939], ["Ag", "1b", 0.5, 0.5, 0.9133], ["Al", "2c", 0.5, 0, 0.1855], ["Al", "2c", 0.5, 0, 0.3893], ["Al", "2c", 0.5, 0, 0.5994], ["Al", "2c", 0.5, 0, 0.8067], ["Si", "1b", 0.5, 0.5, 0.0832]], "relaxed_in": "r²SCAN", "before_relaxation": {"source": "a calculated one, made by putting other elements into a structure from the Materials Project or the Crystallography Open Database and relaxing it with the learned potential PET-OMat", "space_group": "P4mm", "cell": {"a": 4.301, "c": 14.586}, "sites": [["Ca", "1a", 0, 0, 0], ["Ag", "1a", 0, 0, 0.2872], ["Ag", "1a", 0, 0, 0.7022], ["Ag", "1b", 0.5, 0.5, 0.4946], ["Ag", "1b", 0.5, 0.5, 0.9131], ["Al", "2c", 0.5, 0, 0.1859], ["Al", "2c", 0.5, 0, 0.391], ["Al", "2c", 0.5, 0, 0.5997], ["Al", "2c", 0.5, 0, 0.8071], ["Si", "1b", 0.5, 0.5, 0.0843]]}}, "notes_on_the_results": {"notes": ["No moments survive from a start with parallel spins."]}, "run_times": {"relaxation_and_ground_state": ["The learned potential PET-MAD, first guess at the structure, which DFT may not use (14 atoms): 12 s on 4 vCPUs (AMD EPYC).", "r²SCAN single point, 4 runs (14 atoms): from 14 s (144 k-points, light settings) to 22 s (144 k-points, spin-polarised, light settings) on 4 vCPUs (AMD EPYC), summing to 75 s.", "r²SCAN relaxation, 2 runs (14 atoms, 5 steps): 11 s (144 k-points) and 18 s (324 k-points) on 16 vCPUs (AMD EPYC).", "r²SCAN single point with band energies (14 atoms, 243 k-points, bands at 102 k-points): 14 s on 16 vCPUs (AMD EPYC).", "Together these used 17 vCPU-minutes."]}}